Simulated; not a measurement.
{"formula": "MnO", "space_group": "Fm-3m", "property": "relaxed structure and ground state", "method": {"name": "B3LYP", "program": "dft", "in_general": "The crystal is relaxed with density functional theory in a plane-wave PAW code, using B3LYP, a hybrid functional that was fitted to molecules, with a fifth of exact exchange, with spin. DFT starts from a learned potential's guess (PET-MAD or PET-OMat) where that lies near the starting structure, and from the starting structure too where the guess goes far. A few collinear magnetic orders are tried wherever a moment survives, and the relaxation keeps the starting symmetry unless such an order lowers it. All this is at 0 K, for perfectly ordered crystals, without zero-point energy, spin–orbit coupling, a Hubbard U or long-range dispersion forces. Here r²SCAN relaxes each crystal first and searches its magnetic orders. B3LYP then relaxes it again on a coarser k-mesh, and its energy is corrected to the usual mesh by the change that r²SCAN shows between the two. In HSE06, where we tested it, that leaves an error of about 2 meV per atom in an insulator, and up to 20 in a metal. Where both functionals give a crystal no moments and a gap of over 0.15 eV, and r²SCAN shows that the coarser mesh displaces its structure, that is corrected in the same way."}, "values": {"volume_Å3_per_atom": 11.14, "density_g_per_cm3": 5.29, "formation_energy_eV_per_atom": -1.991, "band_gap_eV": 3.26, "least_direct_gap_eV": 3.93, "magnetic_order": "antiferromagnetic", "net_spin_moment_μB_per_formula_unit": 0.0, "largest_atomic_spin_moment_μB": 4.25}, "structure": {"cell": {"a": 4.467}, "sites": [["Mn", "4a", 0, 0, 0], ["O", "4b", 0.5, 0.5, 0.5]], "relaxed_in": "B3LYP", "starting_structure": "a measured one from the Crystallography Open Database", "before_relaxation": {"space_group": "Fm-3m", "cell": {"a": 4.446}, "sites": [["Mn", "4a", 0, 0, 0], ["O", "4b", 0.5, 0.5, 0.5]]}}, "measured": ["Measured at an unlisted temperature: a = 4.446 Å (Zhang, Physics and Chemistry of Minerals, 1999; COD 9006658). The relaxed volume is 1.4% larger."], "notes_on_the_results": {"notes": ["Relaxed MnO: space group Fm-3m, 2 atoms in the primitive cell, 11.14 Å³ per atom, 5.29 g/cm³", "Neighbours: Mn has 6 O at 2.23 Å [MnO₆ octahedron]. O has 6 Mn at 2.23 Å. The shortest Mn–Mn distance is 3.16 Å.", "Formation energy: −1.991 eV per atom, from antiferromagnetic δ-Mn (space group Im-3m, not its usual form) and O₂ molecules.", "Magnetism: antiferromagnetic, with no net moment. Spins are opposed in half of the Mn–Mn pairs at 3.16 Å and in all at 4.47 Å. The spins form alternating (111) layers, 2.6 Å apart. The pairs that O bridges at over 140° are Mn–O–Mn at 4.47 Å (180°), all opposed. The moments within atomic spheres, whose radii are about 0.4 of each atom's shortest bond and so grow with it, are Mn ±4.25 μB. r²SCAN searched the magnetic orders from six collinear starts, and its best with opposed spins was then relaxed in B3LYP, as were parallel spins. In B3LYP it lies 98 meV per Mn below them. In r²SCAN itself, the best order with opposed spins lies 116 meV per Mn below parallel spins.", "This order strains the crystal by up to 1.3%, which is averaged out in the structure above.", "r²SCAN had relaxed the crystal to 10.74 Å³ per atom.", "Band gap (B3LYP): 3.26 eV, indirect. The least direct gap is 3.93 eV. That is in the zone of the magnetic cell, which is twice as large as the crystal's primitive cell and folds its bands. On this structure r²SCAN's gap is 1.60 eV, and its least direct gap is 2.18 eV."]}, "run_times": {"this_calculation": ["r²SCAN single point, 15 runs (spin-polarised): from 1 s (2 atoms, 7×7×7 k-mesh) to 14 s (4 atoms, 512 k-points, light settings) on 4 vCPUs (Intel Xeon), summing to 68 s.", "r²SCAN relaxation, 3 runs (spin-polarised): from 13 s (4 atoms, 196 k-points, 5 steps) to 44 s (2 atoms, 16×16×16 k-mesh, 4 steps) on 4 vCPUs (Intel Xeon), summing to 74 s.", "B3LYP single point, 4 runs (spin-polarised): from 5 s (2 atoms, 6×6×6 k-mesh) to 33 s (4 atoms, 108 k-points) on 16 vCPUs (Intel Xeon), summing to 64 s.", "PBEsol+U single point, 3 runs (spin-polarised): from 1 s (4 atoms, 64 k-points) to 1 s (2 atoms, 5×5×5 k-mesh) on 4 vCPUs (Intel Xeon), summing to 3 s.", "PBEsol+U search for the lowest filling of the orbitals (2 atoms, 5×5×5 k-mesh, spin-polarised, light settings): 1 s on 4 vCPUs (Intel Xeon).", "B3LYP relaxation, 2 runs (spin-polarised): 28 s (4 atoms, 108 k-points, 5 steps) and 1.9 min (2 atoms, 6×6×6 k-mesh, 4 steps) on 16 vCPUs (Intel Xeon).", "r²SCAN single point with band energies, 2 runs (4 atoms, 864 k-points, spin-polarised): 9 s (bands at 150 k-points) and 10 s (bands at 18 k-points) on 4 vCPUs (AMD EPYC).", "B3LYP single point with band energies (4 atoms, 196 k-points, bands at 3 k-points, spin-polarised): 57 s on 16 vCPUs (Intel Xeon).", "Together these used 81 vCPU-minutes."]}}